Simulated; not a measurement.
{"material": "amorphous Ga₀.₇Ba₀.₃O₁.₃₅ on Si", "family": "amorphous insulators on silicon, germanium and other cubic channels", "design": {"channel": "Si", "host": "Ga", "guest": "Ba", "share": 0.3, "nitrogen": 0}, "what": "band alignment of amorphous Ga₀.₇Ba₀.₃O₁.₃₅ and Si(001), as the mean of 10 stacks", "method": "A stack is periodic, with two abrupt interfaces on Si(001), and has no native oxide, interlayer, hydrogen or fixed charge. The insulator has just enough extra anions to take the electrons of the faces' cut bonds. The insulator was melted and quenched between the faces by the learned potential PET-MAD, with every mass set to 25 u, under restraints that keep the channel whole, its back bonds free of anions, the anions apart and the film unpolarised. Then r²SCAN relaxed it for up to about eight steps at one k-point, with the channel's inner planes held, and lined up the two sides by the potentials at their atoms. The insulator's edges are medians over 6 cells of the glass alone, which PET-MAD quenched and r²SCAN relaxed. They are from PBE0 with 1/ε∞ of exact exchange, in one snapshot of PET-MAD's zero-point and 300 K vibrations. The channel's edges are HSE06's at r²SCAN's lattice, with the valence edge raised as spin–orbit coupling raises r²SCAN's. The code is our DFT code, but for the channel's lattice and spin–orbit shift and the glass's ε∞, which are VASP's. The optical permittivity is from r²SCAN in VASP.", "check_against_measurements": {"summary": "This method failed its check, against internal photoemission from one group on 12 channels and photoemission from seven groups on silicon. Between channels, a change in the insulator's conduction edge over the channel's valence edge was 0.68 eV off (root mean square), where 0.5 was allowed and predicting no change gives 0.70. A change of insulator was 0.69 eV off for electrons, against 0.64, and 0.87 for holes, against 0.92. Without silica, both were about twice as far off as predicting no change. Against internal photoemission, the conduction edges of insulators other than silica lay 0.5 eV too low on silicon, on average, and 0.5 eV too high on germanium. Barriers for holes were 0.7 eV too high on average, and Al₂O₃'s and HfO₂'s on silicon 0.9 to 2.3 eV too high. Nine of the alloy channels weren't compared, SiGe among them. The channel's gap, which the barrier for electrons subtracts, is unchecked, as are the density, the permittivity and the bonds.", "properties": {}}, "caveats": ["The potential feels no long-range field, and it sets where the ions near the interface end up, and so the interface's dipole. Melting eight pairs again in r²SCAN moved their mean barriers by up to 0.7 eV, and the standard errors leave that out.", "A stack has a gap if r²SCAN gives it over 0.3 eV at its one k-point. The others are averaged in, and the mean is unsound if they are the majority.", "By our own rule, a cell is partly crystallised if its cations' strongest Bragg peak is over half a perfect crystal's. Glassy ones have 0.15 to 0.4 of it, and some lie between.", "The hybrid's gaps of these glasses can miss those of real films by about 2 eV either way. Silica's is 9.9 eV against a measured 8.9 (Afanas'ev and Stesmans, 2000)."], "percent_of_stacks_with_a_gap": 60.0, "channel_gap_ev": 1.117, "values": {"electron_barrier_ev": 0.167, "hole_barrier_ev": 3.78, "insulator_gap_ev": 5.065, "density_g_cm3": 4.958, "optical_permittivity": 3.205}, "standard_errors_of_sampling": {"electron_barrier_ev": 0.081, "hole_barrier_ev": 0.101, "insulator_gap_ev": 0.093, "density_g_cm3": 0.044, "optical_permittivity": 0.032}, "standard_deviation_between_stacks_ev": 0.237, "with_the_glass_edges_from": {"r2scan": {"electron_barrier_ev": -0.549, "hole_barrier_ev": 2.384}, "hse06": {"electron_barrier_ev": -0.235, "hole_barrier_ev": 3.132}, "dielectric_dependent_pbe0_at_rest": {"electron_barrier_ev": 0.309, "hole_barrier_ev": 3.924}}, "partly_crystallised_but_counted_with_the_rest": {"stacks": "0 of 10", "cells_of_the_glass": "0 of 6"}, "definitions": "The barrier for holes is the channel's valence edge less the insulator's, and that for electrons is the insulator's conduction edge less the channel's. By our own rule, the glass's valence edge passes over one filled level for every 20 anions, which in oxides usually puts it 0.2 to 0.7 eV under the highest, and with nitrogen can put it further. Its conduction edge passes over up to as many empty levels that are spread over fewer than ten atoms.", "run_times": ["r²SCAN and HSE06 on the channel's crystal in our DFT code (8 atoms): 26 s on 16 vCPUs (Intel Xeon).", "melt, quench and vibrations of the glass with PET-MAD, 6 runs (113 atoms): 2,467 to 2,678 s each on 4 vCPUs (AMD EPYC).", "r²SCAN relaxation of the glass in our DFT code, 6 runs (113 atoms): 236 to 598 s each on 16 vCPUs (AMD EPYC, Intel Xeon).", "levels of the glass in our DFT code, once with HSE06 and twice with dielectric-dependent PBE0, 6 runs (113 atoms): 511 to 1,018 s each on 16 vCPUs (AMD EPYC, Intel Xeon).", "melt and quench of the insulator on the channel with PET-MAD, 10 runs (231 atoms): 974 to 4,898 s each on 16 vCPUs (AMD EPYC, Intel Xeon).", "r²SCAN relaxation of the stack in our DFT code, 10 runs (231 atoms): 194 to 571 s each on 16 vCPUs (AMD EPYC, Intel Xeon)."]}